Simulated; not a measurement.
{"material": "amorphous SiO₂/largely crystalline HfO₂ with an oxide layer of Nd", "family": "dipole layers between amorphous silica and largely crystalline hafnia", "design": {"dopant": "Nd", "codopant": null, "share": 50}, "added_cations_1e14_per_cm2": {"Nd": 7.26}, "method": "Learned potentials made this structure. NEP89 quenched the two films, and PET-MAD relaxed them, and then, with every mass set to 25 u, melted the middle of the stack at 5000 K, held it at 3200 K for 4.5 ps, cooled it to 1400 K in 9 ps and then to 100 K, and relaxed it. r²SCAN in our DFT code at 500 eV (PAW, Γ point, dipole correction) then relaxed it for up to 12 steps, towards 0.12 eV/Å. Atoms tagged 0 stayed where the potentials put them, and those tagged 2 moved as one body. The undoped stacks' and crystalline oxides' values were calculated beforehand in our DFT code, with the same PAW files. A threshold shift is the vacuum step of a blank, which is the same stack with a layer of HfO₂, less this stack's. The learned potential is poor for open 4f shells, so it melted La in place of Nd, and only the DFT relaxation tells the two apart. There Nd is trivalent, with its 4f electrons held in the core, so their levels are left out of the gap.", "check_against_measurements": "This method missed its check: for six elements, differences between mean shifts were 0.32 V off, where 0.25 was allowed and predicting no change gives 0.44. That supports a large change's direction, and not its size. The other quantities are unchecked. No measured shift was compared for Nd.", "limits": "There is no silicon channel, gate metal or fixed charge, and the layer was put at the interface by hand. The potentials have no explicit long-range electrostatics. PET-MAD's energies favour large dipoles more than r²SCAN's do, so it probably exaggerates differences between layers. The slab's free faces can set its gap. The melt's height is fixed by an assumed volume for each oxide, which the added thickness mostly repeats.", "note": "This is one small glass. Its step scatters from glass to glass by 0.6 to 1.2 V, depending on the layer, so only the mean of many is a prediction. A state's shares are as our DFT code divides it among the atoms, and another division would give other shares.", "caution": "Some of these results are doubtful; see the notes after them.", "zero_of_the_shifts": "The blank only adds HfO₂ to HfO₂, which should shift nothing, yet its vacuum step lies 0.26 ± 0.05 V from that of the stack with no layer, for an unknown cause. So the zero of these shifts is unsure by about that much, and those from the blank were mostly more negative than the measured ones.", "threshold_shift_of_all_cells_V": {"mean": -0.508, "standard_error": 0.069, "cells": 127, "mean_from_the_stack_with_no_layer": -0.242}, "r2SCAN": {"vacuum_step_hafnia_less_silica_eV": 0.196, "slab_gap_eV": 3.635, "highest_filled_state_shares": {"Si": 0.0, "O": 0.96, "Hf": 0.04, "Nd": 0.0}, "lowest_empty_state_shares": {"Si": 0.06, "O": 0.59, "Hf": 0.09, "Nd": 0.26}, "threshold_shift_V": -1.812, "largest_force_left_eV_per_angstrom": 0.1, "dopants": {"Nd": {"effective_coordination_number": 5.33, "oxygen_bond_angstrom": 2.399, "share_of_its_oxygens_on_Si": 0.54, "share_of_its_oxygens_on_Hf": 0.57}}, "Si_O_Si_bridges": 41, "oxygens_on_one_Si": 15, "O_O_bonds": 0}, "structure_from_the_learned_potentials": {"cell_angstrom": [10.5, 10.5, 29.0], "elements": "Si O Si O O O O O O Si O O O O Si Si O Si O Si O O O O Si O Si Si O O Si O O Si Si Si O O O Si O Si O O O Si Si Si Si O O O O O O O O O O O Si Si O O Si O O Si O O O O Hf O O O O O O O O O O O Hf Hf Hf O Hf O O O O O Hf Hf O O Hf O Hf O O O Hf O O O O Hf Hf O O Hf O O O O Hf Hf O O Hf Hf O O Hf O O Hf O O O Hf Hf O O O Hf O Hf O Hf O O Nd O Nd O O Nd O Nd Nd O O Nd O O Nd O Nd O O", "tags": "11101010110010101110000110000110000010011010110111100110111000100001110011112122211211121222111221212222121122212221211121121112211112211221222211111111111111111111", "positions_angstrom": [[6.951, 8.841, 10.684], [0.109, 1.11, 10.4], [3.097, 9.611, 11.363], [9.895, 1.526, 6.033], [3.746, 3.525, 14.93], [2.95, 8.216, 5.311], [3.841, 8.693, 12.41], [3.954, 6.67, 8.736], [8.037, 4.776, 15.034], [0.49, 0.616, 11.977], [7.539, 0.433, 5.264], [5.524, 9.154, 5.236], [0.959, 7.107, 11.764], [8.316, 4.594, 7.676], [7.056, 9.279, 13.727], [4.426, 3.384, 8.559], [3.783, 0.594, 11.149], [7.276, 4.216, 8.899], [2.128, 2.518, 10.231], [0.412, 2.685, 6.576], [1.203, 8.597, 7.222], [1.874, 0.763, 8.2], [1.94, 2.366, 6.16], [7.592, 3.066, 9.972], [8.241, 6.072, 10.908], [10.326, 4.081, 6.011], [7.068, 9.426, 5.706], [8.041, 10.284, 8.306], [0.317, 2.795, 8.205], [5.688, 8.324, 9.822], [3.475, 2.165, 11.066], [9.375, 7.399, 7.256], [2.1, 6.208, 6.805], [9.219, 7.242, 5.639], [4.06, 9.236, 5.965], [2.875, 1.327, 7.01], [1.552, 9.859, 11.832], [3.12, 4.274, 8.23], [8.546, 5.795, 5.314], [8.857, 4.757, 13.639], [6.654, 9.49, 12.12], [1.636, 7.568, 6.032], [8.037, 7.68, 10.971], [5.764, 4.244, 8.205], [7.087, 5.565, 9.892], [4.72, 2.494, 13.984], [8.265, 1.59, 6.141], [4.288, 8.238, 8.98], [0.493, 6.727, 10.316], [4.583, 2.976, 10.14], [7.627, 10.1, 9.856], [0.289, 7.352, 5.106], [3.415, 0.221, 5.966], [9.707, 5.715, 10.393], [5.666, 6.369, 13.481], [9.588, 9.929, 7.97], [7.956, 5.373, 12.35], [3.558, 2.914, 12.494], [9.625, 10.485, 12.538], [7.849, 1.303, 7.72], [10.303, 8.498, 8.02], [2.657, 5.803, 8.28], [1.541, 5.921, 9.408], [7.112, 9.356, 7.338], [8.732, 4.411, 6.132], [4.313, 8.902, 7.517], [8.168, 8.371, 5.105], [1.059, 1.773, 9.242], [3.14, 8.923, 9.883], [0.021, 8.076, 9.541], [4.19, 2.051, 7.656], [7.878, 3.098, 5.64], [3.867, 7.232, 13.781], [0.724, 3.231, 19.737], [0.61, 5.959, 20.117], [7.188, 0.353, 14.161], [0.713, 4.376, 23.894], [9.064, 3.374, 18.248], [4.214, 4.376, 23.894], [0.714, 9.625, 23.895], [9.466, 1.967, 21.885], [4.229, 6.494, 20.043], [2.119, 0.877, 18.106], [7.714, 9.624, 23.894], [7.792, 9.918, 18.681], [4.482, 3.368, 16.868], [4.15, 10.314, 18.487], [4.215, 9.624, 23.895], [2.274, 7.133, 19.751], [5.965, 9.942, 22.075], [5.963, 1.969, 21.885], [9.465, 9.941, 22.074], [9.58, 0.681, 18.176], [5.749, 8.864, 14.64], [6.184, 7.288, 19.719], [2.464, 8.474, 23.466], [4.211, 7.184, 23.832], [6.133, 4.286, 17.12], [9.465, 3.225, 23.467], [4.139, 6.828, 15.816], [4.215, 5.81, 22.364], [7.716, 4.375, 23.895], [7.717, 7.183, 23.835], [4.216, 1.935, 23.842], [9.379, 7.339, 19.854], [2.464, 4.694, 22.076], [2.022, 7.823, 14.635], [2.787, 8.801, 18.624], [9.465, 4.689, 22.072], [5.965, 3.224, 23.468], [9.465, 8.474, 23.466], [7.788, 6.02, 20.209], [0.714, 7.183, 23.839], [4.216, 0.562, 22.369], [2.459, 7.22, 21.881], [9.391, 8.636, 18.244], [0.715, 1.934, 23.841], [3.059, 3.529, 18.346], [9.52, 2.035, 19.709], [2.64, 7.991, 16.555], [2.466, 1.972, 21.887], [3.915, 9.66, 16.425], [0.625, 9.857, 18.525], [2.464, 3.226, 23.47], [1.058, 3.086, 15.82], [0.69, 8.477, 20.011], [2.37, 2.097, 19.741], [5.966, 4.692, 22.077], [5.965, 7.218, 21.883], [5.557, 0.228, 15.616], [7.798, 8.562, 20.238], [7.013, 0.28, 17.002], [7.874, 0.832, 20.115], [7.716, 0.56, 22.368], [0.714, 5.811, 22.365], [3.201, 5.632, 12.852], [3.954, 0.831, 20.178], [7.715, 1.933, 23.837], [0.716, 0.562, 22.368], [10.214, 5.626, 13.81], [7.717, 5.809, 22.366], [9.468, 7.217, 21.883], [5.964, 8.475, 23.465], [2.466, 9.946, 22.078], [8.206, 8.219, 14.073], [7.863, 1.722, 12.001], [5.944, 2.879, 12.916], [5.265, 4.907, 11.908], [5.83, 2.332, 15.321], [1.159, 1.668, 12.999], [0.779, 4.404, 17.8], [1.093, 9.464, 16.54], [1.528, 4.001, 13.615], [1.996, 0.956, 15.618], [6.866, 7.224, 17.877], [4.09, 0.985, 14.248], [10.499, 8.133, 13.481], [1.892, 6.53, 17.764], [0.708, 0.741, 20.22], [6.573, 6.564, 15.802], [4.603, 1.433, 17.289], [7.91, 2.772, 16.376], [5.712, 9.278, 19.042], [9.18, 3.216, 13.24]]}, "structure_after_r2SCAN": {"cell_angstrom": [10.5, 10.5, 29.0], "elements": "Si O Si O O O O O O Si O O O O Si Si O Si O Si O O O O Si O Si Si O O Si O O Si Si Si O O O Si O Si O O O Si Si Si Si O O O O O O O O O O O Si Si O O Si O O Si O O O O Hf O O O O O O O O O O O Hf Hf Hf O Hf O O O O O Hf Hf O O Hf O Hf O O O Hf O O O O Hf Hf O O Hf O O O O Hf Hf O O Hf Hf O O Hf O O Hf O O O Hf Hf O O O Hf O Hf O Hf O O Nd O Nd O O Nd O Nd Nd O O Nd O O Nd O Nd O O", "tags": "11101010110010101110000110000110000010011010110111100110111000100001110011112122211211121222111221212222121122212221211121121112211112211221222211111111111111111111", "positions_angstrom": [[6.915, 8.896, 10.672], [0.072, 1.141, 10.355], [3.028, 9.693, 11.32], [9.895, 1.526, 6.033], [3.608, 3.85, 14.666], [2.95, 8.216, 5.311], [3.8, 8.836, 12.39], [3.954, 6.67, 8.736], [7.898, 5.03, 14.949], [0.42, 0.701, 11.94], [7.539, 0.433, 5.264], [5.524, 9.154, 5.236], [0.941, 7.161, 11.739], [8.316, 4.594, 7.676], [6.991, 9.44, 13.695], [4.426, 3.384, 8.559], [3.711, 0.668, 11.073], [7.268, 4.238, 8.897], [2.092, 2.589, 10.167], [0.412, 2.685, 6.576], [1.203, 8.597, 7.222], [1.874, 0.763, 8.2], [1.94, 2.366, 6.16], [7.587, 3.116, 9.983], [8.197, 6.135, 10.853], [10.326, 4.081, 6.011], [7.068, 9.426, 5.706], [8.041, 10.284, 8.306], [0.317, 2.795, 8.205], [5.654, 8.347, 9.823], [3.422, 2.241, 11.01], [9.375, 7.399, 7.256], [2.1, 6.208, 6.805], [9.219, 7.242, 5.639], [4.06, 9.236, 5.965], [2.875, 1.327, 7.01], [1.487, 9.946, 11.808], [3.12, 4.274, 8.23], [8.546, 5.795, 5.314], [8.728, 4.908, 13.579], [6.58, 9.545, 12.085], [1.636, 7.568, 6.032], [8.024, 7.746, 10.912], [5.764, 4.244, 8.205], [7.054, 5.626, 9.824], [4.579, 2.758, 13.792], [8.265, 1.59, 6.141], [4.258, 8.251, 8.985], [0.478, 6.739, 10.31], [4.587, 2.996, 10.122], [7.595, 10.142, 9.841], [0.289, 7.352, 5.106], [3.415, 0.221, 5.966], [9.672, 5.743, 10.386], [5.516, 6.545, 13.342], [9.588, 9.929, 7.97], [7.817, 5.466, 12.278], [3.444, 3.079, 12.372], [9.551, 10.574, 12.492], [7.849, 1.303, 7.72], [10.303, 8.498, 8.02], [2.657, 5.803, 8.28], [1.525, 5.926, 9.397], [7.112, 9.356, 7.338], [8.732, 4.411, 6.132], [4.313, 8.902, 7.517], [8.168, 8.371, 5.105], [1.047, 1.778, 9.224], [3.095, 8.943, 9.865], [0.011, 8.087, 9.533], [4.19, 2.051, 7.656], [7.878, 3.098, 5.64], [3.669, 7.272, 13.609], [0.492, 3.687, 19.471], [0.293, 6.419, 19.832], [7.088, 0.554, 14.002], [0.412, 4.869, 23.592], [8.892, 3.883, 17.973], [3.914, 4.87, 23.592], [0.413, 10.118, 23.593], [9.165, 2.46, 21.583], [3.93, 6.951, 19.76], [1.847, 1.264, 17.826], [7.414, 10.117, 23.592], [7.52, 10.384, 18.443], [4.238, 3.734, 16.618], [3.851, 10.715, 18.227], [3.915, 10.118, 23.593], [1.963, 7.566, 19.477], [5.664, 10.435, 21.773], [5.662, 2.462, 21.583], [9.165, 10.435, 21.772], [9.302, 1.172, 17.859], [5.721, 9.068, 14.651], [5.887, 7.741, 19.429], [2.163, 8.968, 23.164], [3.91, 7.678, 23.53], [5.919, 4.598, 16.902], [9.165, 3.718, 23.165], [3.954, 7.045, 15.654], [3.914, 6.303, 22.062], [7.416, 4.869, 23.593], [7.416, 7.676, 23.533], [3.915, 2.428, 23.54], [9.072, 7.779, 19.545], [2.164, 5.187, 21.774], [1.824, 7.944, 14.444], [2.525, 9.19, 18.35], [9.165, 5.182, 21.77], [5.664, 3.718, 23.166], [9.165, 8.967, 23.164], [7.484, 6.486, 19.932], [0.414, 7.676, 23.537], [3.915, 1.056, 22.067], [2.158, 7.714, 21.579], [9.095, 9.104, 17.934], [0.415, 2.427, 23.539], [2.816, 3.924, 18.073], [9.277, 2.517, 19.428], [2.449, 8.302, 16.315], [2.166, 2.465, 21.585], [3.702, 9.966, 16.169], [0.322, 10.289, 18.191], [2.164, 3.72, 23.168], [1.009, 3.448, 15.589], [0.39, 8.935, 19.68], [2.094, 2.521, 19.458], [5.665, 5.186, 21.775], [5.665, 7.711, 21.581], [5.372, 0.501, 15.403], [7.516, 9.024, 19.961], [6.748, 0.822, 16.821], [7.609, 1.331, 19.823], [7.415, 1.053, 22.066], [0.414, 6.305, 22.063], [3.104, 5.713, 12.584], [3.686, 1.271, 19.884], [7.414, 2.426, 23.535], [0.416, 1.055, 22.066], [10.1, 5.76, 13.663], [7.416, 6.302, 22.064], [9.167, 7.711, 21.581], [5.664, 8.968, 23.163], [2.165, 10.439, 21.776], [8.129, 8.368, 14.035], [7.781, 1.851, 12.034], [5.836, 3.074, 12.718], [5.188, 5.051, 11.762], [5.665, 2.625, 15.107], [1.061, 1.807, 12.92], [0.592, 4.783, 17.514], [0.896, 9.811, 16.216], [1.401, 4.162, 13.435], [1.925, 1.26, 15.435], [6.656, 7.646, 17.623], [3.951, 1.243, 14.05], [10.355, 8.263, 13.352], [1.605, 6.898, 17.502], [0.415, 1.193, 19.909], [6.365, 6.762, 15.637], [4.224, 1.773, 16.928], [7.668, 3.065, 16.266], [5.442, 9.712, 18.741], [9.017, 3.341, 13.249]]}, "notes_on_the_results": {"known_limit": "Where our DFT code holds a lanthanide's 4f shell in the core, it uses pslibrary's PAW files with an added f projector. That projector was set by agreement with VASP, so a repeat in VASP isn't wholly independent. "}, "run_times": ["melt and quench of 2 cells with the learned potential PET-MAD, 64 runs (164 atoms): 2,869 to 5,592 s each on 4 vCPUs (AMD EPYC, Intel Xeon).", "r²SCAN relaxation in our DFT code, 127 runs (164 atoms): 146 to 1,504 s each on 16 vCPUs (AMD EPYC, Intel Xeon).", "HSE06 single point in our DFT code, 4 runs (164 atoms): 504 to 680 s each on 16 vCPUs (AMD EPYC, Intel Xeon)."]}